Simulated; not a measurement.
{"formula": "SiSe2", "space_group": "I-42d", "property": "large polarons", "method": {"name": "r²SCAN+rVV10, by Fröhlich's model and Feynman's solution of it, from the band masses, the Born charges and the vibrations at Γ, with the response to a field in r²SCAN", "program": "dft", "known_error": "In our tests on six simple semiconductors and halides, the electrons' coupling lay within 20% of the value that follows from measurements in five (listed by Devreese, arXiv:cond-mat/0004497) and was half of it in CuCl (whose measured phonon we took from memory), and holes, edges of d or f bands and compounds of Pb, Bi or Po weren't tested."}, "notes": ["Spin–orbit coupling is left out. Where an edge is made of the levels of Se, other than s levels, it can change that carrier's mass severalfold, and the other values change with the mass.", "Masses are in electron masses, at the polar phonons' energy from each band edge, and α is the Fröhlich coupling. The model leaves out short-range forces, which can trap a carrier whatever its α.", "Here k is in the reciprocal vectors of the cell that is given.", "The remaining notes are on the crystal's structure and ground state.", "The gap in r²SCAN+rVV10 is typically 20 to 30% too narrow, by our tests."], "values": {"electron_frohlich_coupling": 0.601, "electron_polaron_binding_meV": 24, "electron_polaron_mass_m_e": 0.56, "hole_frohlich_coupling": null, "hole_polaron_binding_meV": null, "hole_polaron_mass_m_e": null, "mean_longitudinal_polar_phonon_meV": 40}, "structure": {"cell": {"a": 5.784, "c": 9.17}, "sites": [["Si", "4a", 0, 0, 0], ["Se", "8d", 0.2334, 0.25, 0.125]], "relaxed_in": "r²SCAN+rVV10", "starting_structure": "a calculated one from the Alexandria database"}, "ground_state": {"method": "r²SCAN+rVV10", "program": "dft", "energy_above_hull_meV_per_atom": 0, "magnetic_order": "none"}, "notes_on_the_results": {"notes": ["ε∞ is 5.98 and ε₀ is 8.10, and 1/ε∞ − 1/ε₀, as a mean over directions, is 0.0437. The longitudinal polar modes that screen most lie between 17 and 58 meV. One mean stands for them only roughly.", "Electrons, at a point near k = (0.14, 0, 1): the conductivity mass is 0.50, and α uses ⟨√m⟩² = 0.52. Summed over the polar modes, α is 0.60, and with a mean phonon of 40 meV the length √(ħ/2mω) is 13.6 Å. The polaron is bound by 24.3 meV, and its mass is 0.56. At 0.17 Å⁻¹ from this edge the band is still within 0.05 eV of it, where even the heaviest fitted mass would put it 0.14 eV away. So the band is flatter along that way than the model takes it to be, or has another valley there, and these carriers' values are rough. Another valley at Γ, 0.05 eV further from the gap, is left out.", "Holes, at a point near k = (0.62, 0, 0): the conductivity mass is 0.94, and α uses ⟨√m⟩² = 0.98. Summed over the polar modes, α is 0.83, and with a mean phonon of 40 meV the length √(ħ/2mω) is 9.9 Å. The polaron is bound by 33.6 meV, and its mass is 1.1. None of these numbers for the holes counts as a value, since in r²SCAN+rVV10 another valley at Γ, or a flat stretch of the band, lies within 0.05 eV of their edge, and the model leaves that out."]}, "run_times": {"this_property": ["r²SCAN+rVV10 finite-difference Γ-point phonons with their ground state (6 atoms, 5×5×5 k-mesh): 29 s on 16 vCPUs (Intel Xeon).", "r²SCAN DFPT permittivity and Born charges with their ground state (6 atoms, 5×5×5 k-mesh, further k-points of its own for the field's response): 22 s on 4 vCPUs (Intel Xeon).", "r²SCAN+rVV10 single point with band energies, 7 runs (6 atoms, 75 k-points): from 7 s (bands at 3 k-points) to 21 s (bands at 99 k-points) on 4 vCPUs (Intel Xeon), summing to 80 s.", "Together these used 15 vCPU-minutes."]}}